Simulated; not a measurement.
{"formula": "ZrW2O8", "space_group": "P2_13", "property": "refractive index and optical absorption", "method": {"name": "r²SCAN by independent particles, moved to HSE06's gap, without excitons, local fields, phonons or spin–orbit coupling", "program": "dft", "known_error": "In our tests on 54 crystals with direct gaps over 1.2 eV, it missed the refractive index measured below the gap by 3% on average, while Abbe numbers were about a quarter too high, and absorption near the edge was often only half the measured."}, "notes": ["If p, d or f levels of W form a band edge, spin–orbit coupling mixes them, which can brighten a weak or forbidden transition, though not one that parity forbids.", "The onsets share the error of HSE06's gap. In our tests on 35 oxides of early transition metals to which it gave over 4 eV, HSE06's gap was always wider than the measured one, mostly an edge of absorption, by 1.0 eV on average.", "Coordinates of k are in the reciprocal axes of the conventional cell.", "The remaining notes are on the crystal's structure and ground state.", "In a wide-gap oxide of Ti, V, Nb, Ta, Mo or W, the gap in r²SCAN is typically 0 to 15% below the measured edge of absorption, by our tests."], "caution": "The crystal's structure or ground state is in some doubt; see the notes after the results.", "structure": {"cell": {"a": 9.209}, "sites": [["Zr", "4a", 0.2516, 0.2516, 0.2516], ["W", "4a", 0.5913, 0.5913, 0.5913], ["W", "4a", 0.8497, 0.8497, 0.8497], ["O", "4a", 0.484, 0.484, 0.484], ["O", "4a", 0.7409, 0.7409, 0.7409], ["O", "12b", 0.036, 0.8064, 0.8166], ["O", "12b", 0.0441, 0.3035, 0.188]], "relaxed_in": "r²SCAN", "starting_structure": "a measured one from the Crystallography Open Database"}, "values": {"refractive_index_at_long_wavelengths": 1.87, "electronic_permittivity": 3.48, "refractive_index_at_589_nm": 1.91, "abbe_number": 29, "onset_of_direct_absorption_at_1_per_μm_eV": 5.27, "onset_above_band_gap_eV": 0.07, "onset_of_direct_absorption_at_10_per_μm_eV": 5.3, "direct_absorption_at_589_nm_per_μm": 0, "efficiency_of_an_ideal_solar_cell_0.5_μm_thick_by_direct_absorption_percent": 0.0}, "measured": ["The measured optical gap is 4 eV, at an unstated temperature, taken here to be of the form with space group P2_13 (quoted by Li et al., arXiv:1601.00828, 2016).", "A measured optical gap includes the effect of vibrations, which usually narrow it, by as much as 1 eV in the widest gaps. The exciton's binding lowers it too, and only some calculations include that. It can lie above a calculated one where the gap is indirect or forbidden, or where it is read from a Tauc plot, which depends on the kind of transition that is assumed."], "ground_state": {"method": "r²SCAN", "program": "dft", "energy_above_hull_meV_per_atom": 47, "magnetic_order": "none"}, "notes_on_the_results": {"notes": ["Every transition is moved up by 1.04 eV, which makes the least direct gap 5.27 eV, as in HSE06. The band gap in HSE06 is 5.20 eV, and without phonons nothing is absorbed between the two.", "The transition across r²SCAN's least direct gap, at a point near k = (0.43, 0, 0), is weak: its Kane energy 2|p|²/m is 0.23 eV, as a mean over polarisations. Several states lie at each end, and the Kane energy is summed over those at one end. The first transition at that point whose mean Kane energy is 1 eV or more lies 0.66 eV higher. But absorption is strong just above that gap, so the transition across the least direct gap doesn't describe the edge.", "Up to 12 eV, the mean ε₂, smoothed, has peaks of 5.4 at 6.8 eV and 3.5 at 11.4 eV.", "The remaining notes are on the crystal's structure and ground state.", "Another structure of this formula, one built by analogy with a form of ZrMo₂O₈, in space group C2/m, lies 5 meV per atom below the crystal."]}, "run_times": {"this_property": ["HSE06 single point with band energies (44 atoms, 2×2×2 k-mesh, bands at 1 k-point): 1.9 min on 16 vCPUs (AMD EPYC).", "r²SCAN single point with independent-particle optics (44 atoms, 3×3×3 k-mesh, 215 empty bands): 8.3 min on 16 vCPUs (AMD EPYC).", "r²SCAN single point with independent-particle optics (44 atoms, 3×3×3 k-mesh, 1 k-point for the optics, 144 empty bands): 2.5 min on 4 vCPUs (AMD EPYC).", "Together these used 2.9 vCPU-hours."]}}